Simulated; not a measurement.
{"formula": "Ca5TiN4F2", "space_group": "Amm2", "property": "spin–orbit splittings at the band edges", "method": {"name": "r²SCAN with spin–orbit coupling", "program": "dft", "known_error": "In our tests on 11 semiconductors with no atom heavier than tellurium, r²SCAN's split-off energies were typically 5% under the measured ones (in Carrier and Wei, arXiv:cond-mat/0403409), while its gaps are usually too narrow, and its spin splittings have had only one test against measurement (Sakano et al., arXiv:1205.3005)."}, "notes": ["The bands, and so the gap, were made self-consistent with spin–orbit coupling, with no atom moved.", "The remaining notes are on the crystal's structure and ground state.", "The gap in r²SCAN is typically 20 to 30% too narrow, by our tests."], "structure": {"cell": {"a": 6.901, "b": 9.492, "c": 5.704}, "sites": [["Ca", "2a", 0, 0, 0], ["Ca", "8f", 0.2797, 0.1834, 0.4859], ["Ti", "2b", 0.5, 0, 0.0089], ["N", "4c", 0.2716, 0, 0.2116], ["N", "4e", 0.5, 0.1626, 0.8038], ["F", "4d", 0, 0.1962, 0.7547]], "relaxed_in": "r²SCAN", "starting_structure": "a calculated one from the Alexandria database"}, "values": {"r²SCAN_gap_without_the_coupling_eV": 2.24, "r²SCAN_gap_with_the_coupling_eV": 2.24, "valence_top_at": "Γ", "conduction_bottom_at": "Γ", "valence_spin_splitting_meV": 0, "valence_spin_splitting_coefficient_α_eV_Å": "under 0.05", "conduction_spin_splitting_meV": 0, "conduction_spin_splitting_coefficient_α_eV_Å": "under 0.05"}, "ground_state": {"method": "r²SCAN", "program": "dft", "energy_above_hull_meV_per_atom": 106, "magnetic_order": "none"}, "notes_on_the_results": {"notes": ["Without the coupling, the valence edge at Γ has three levels within 246 meV. With it, the second pair of levels there lies 33 meV lower than the first, and the third 247 meV lower. The closest fit to one threefold level has a split-off energy of 3.0 meV. That doesn't count as a value, since unrelated levels can fit so small an energy by chance.", "Without the coupling, the conduction edge isn't a threefold level that lies clear of the other bands, so it gets no split-off energy.", "Spins at the valence edge: the band's two branches lie within 1 meV of each other. Near Γ they have no splitting that is linear in k, or one with a coefficient under 0.05 eV Å.", "Spins at the conduction edge: the band's two branches lie within 1 meV of each other. Near Γ they have no splitting that is linear in k, or one with a coefficient under 0.05 eV Å. The fit gives about 0.009, which is too small to be resolved here."]}, "run_times": {"this_property": ["r²SCAN+SOC single point with band energies (12 atoms, 48 k-points, with a search for the band edges over many further k-points): 22 s on 16 vCPUs (AMD EPYC)."]}}